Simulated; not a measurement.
{"formula": "Sc2Rh3Pt3", "space_group": "Pmmm", "property": "Bader charges", "method": {"name": "r²SCAN, with Bader's analysis of the density", "program": "our DFT code", "known_error": "In our tests on over 100 crystals, our DFT code's and VASP's mean charges of an element differed by 0.01 e in the median, and by about 0.3 e at most, in perchlorates, where our DFT code's match a calculation with all the electrons."}, "notes": ["Sites are numbered by element in the order of the structure's list, and are given only where an element's atoms differ by 0.05 e or more.", "A Bader charge is not an oxidation state: in a salt it's usually smaller, and in an alloy it also counts how the atoms share the space.", "Our own script averages the atoms' charges, and gives any maximum of the density on a bond between two like atoms of a non-metal or metalloid to those atoms.", "Electrons between the atoms, as in an electride, count as an atom's unless the density has a maximum there.", "The values leave out spin–orbit coupling."], "values": {"mean_charges_e": {"Sc": 1.66, "Rh": -0.36, "Pt": -0.75}, "charges_of_unlike_sites_e": {"Rh1": -0.41, "Rh2": -0.28, "Rh3": -0.39, "Pt1": -0.7, "Pt2": -0.77}, "mean_basin_volumes_Å3": {"Sc": 9.1, "Rh": 16.1, "Pt": 18.4}}, "structure": {"cell": {"a": 3.933, "b": 3.969, "c": 7.809}, "sites": [["Sc", "2q", 0, 0, 0.2467], ["Rh", "1b", 0.5, 0, 0], ["Rh", "1d", 0.5, 0, 0.5], ["Rh", "1e", 0, 0.5, 0], ["Pt", "1g", 0, 0.5, 0.5], ["Pt", "2t", 0.5, 0.5, 0.2479]], "relaxed_in": "r²SCAN", "starting_structure": "a calculated one from the Alexandria database"}, "ground_state": {"method": "r²SCAN", "program": "our DFT code", "energy_above_hull_meV_per_atom": 0, "magnetic_order": "none"}, "run_times": {"this_property": ["Our DFT code, r²SCAN single point with Bader charges (8 atoms, 800 k-points): 34 s on 4 vCPUs (AMD EPYC)."]}}